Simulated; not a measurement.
{"formula": "Y2ScAl", "space_group": "P4/mmm", "property": "relaxed structure and formation energy", "method": {"name": "r²SCAN", "program": "dft", "known_error": "On alloys and other crystals with few anions or none in our tests, it missed measured formation enthalpies by 0.05 eV per atom and volumes by 1.5% on average. Its competing phases and elements may have used any of our builds. Put on one zero, their energies agreed within 0.13 meV per atom in nine of ten, but about one magnetic run in fifty ended in another state."}, "notes": ["A learned potential took the relaxation's first steps, and DFT finished it. No distortion of lower symmetry was looked for, except any that an order of spins or orbitals brings, so the crystal may be unstable against one.", "The hull is built from a list of measured and predicted phases of these elements, in the same method. Most of those were relaxed by a learned potential and then loosely by DFT, which in a few left the potential's cell as it was.", "In our tests the cohesive energies of 22 transition metals missed by 0.4 eV per atom on average, and a compound carries its elements' errors in proportion.", "The states at the Fermi level are averaged over about 0.1 eV.", "The formation energy is relative to hcp Y (ferromagnetic in r²SCAN, unlike the real metal; the moments lower that metal by about 40 meV per Y atom), hcp Sc (ferromagnetic in r²SCAN, unlike the real metal; the moments lower that metal by about 40 meV per Sc atom) and fcc Al.", "r²SCAN can give a metal moments that are too large, or that the real one lacks, and can choose the wrong order."], "caution": "Some of these results are doubtful; see the notes after them.", "structure": {"cell": {"a": 4.737, "c": 4.593}, "sites": [["Y", "2e", 0, 0.5, 0.5], ["Sc", "1a", 0, 0, 0], ["Al", "1c", 0.5, 0.5, 0]], "relaxed_in": "r²SCAN", "before_relaxation": {"source": "a calculated one from the Alexandria database", "space_group": "P4/mmm", "cell": {"a": 4.71, "c": 4.582}, "sites": [["Y", "2e", 0, 0.5, 0.5], ["Sc", "1a", 0, 0, 0], ["Al", "1c", 0.5, 0.5, 0]]}}, "values": {"formation_energy_eV_per_atom": -0.196, "energy_above_hull_meV_per_atom": 71, "cohesive_energy_eV_per_atom": 4.16, "band_gap_eV": 0.0, "states_at_fermi_level_per_eV_per_atom": 0.82, "unenhanced_sommerfeld_coefficient_mJ_per_K2_per_mol_of_atoms": 1.93, "density_g_per_cm3": 4.02, "volume_Å3_per_atom": 25.77, "magnetic_order": "antiferromagnetic", "kind_of_order_is_decided_in_this_method": false, "net_moment_μB_per_formula_unit": 0.0, "dimensions_of_bonding": 3, "is_polar": false, "nearest_neighbours_Å": {"Y–Al": 3.3, "Y–Sc": 3.3}, "neighbours": {"Y": "4 Sc at 3.30 Å, 4 Al at 3.30 Å and 4 Y at 3.35 Å [cuboctahedron]", "Sc": "8 Y at 3.30 Å and 4 Al at 3.35 Å [cuboctahedron]", "Al": "8 Y at 3.30 Å and 4 Sc at 3.35 Å [cuboctahedron]"}, "lowest_mixture_of_other_formulas": [{"formula": "Sc2Al", "space_group": "P6_3/mmc", "share_of_atoms": 0.375, "formation_energy_eV_per_atom": -0.376, "structure_is_from": "the Materials Project"}, {"formula": "Y2Al", "space_group": "Pnma", "share_of_atoms": 0.375, "formation_energy_eV_per_atom": -0.336, "structure_is_from": "the Materials Project"}, {"formula": "Y", "share_of_atoms": 0.25}], "energy_above_that_mixture_meV_per_atom": 71}, "notes_on_the_results": {"notes": ["Another structure of this formula, one from Alexandria in space group Imm2, lies 29 meV per atom below the crystal. That structure has a formation energy of −0.225 eV per atom and 26.3 Å³ per atom, and is listed with 4 atoms in its primitive cell. On its own mesh of k-points, that structure's gap is zero in r²SCAN.", "The magnetic order is undecided, since the lowest states are too close to rank with confidence."]}, "run_times": {"relaxation_and_ground_state": ["The learned potential PET-MAD, first guess at the structure, which DFT may not use (4 atoms): 9 s on 4 vCPUs (AMD EPYC).", "r²SCAN single point, 11 runs: from 6 s (4 atoms, 320 k-points, light settings) to 33 s (8 atoms, 160 k-points, spin-polarised, light settings) on 4 vCPUs (Intel Xeon), summing to 3.2 min.", "r²SCAN single point, 2 runs (8 atoms, spin-polarised): 12 s (192 k-points, light settings) and 39 s (980 k-points) on 16 vCPUs.", "r²SCAN relaxation (4 atoms, 360 k-points, spin-polarised, 5 steps): 26 s on 4 vCPUs (Intel Xeon).", "r²SCAN relaxation, 2 runs (spin-polarised, 5 steps): 34 s (4 atoms, 1,960 k-points) and 42 s (8 atoms, 980 k-points) on 16 vCPUs (Intel Xeon).", "r²SCAN single point with band energies (8 atoms, 980 k-points, bands at 121 k-points, spin-polarised): 65 s on 16 vCPUs (Intel Xeon).", "Together these used 66 vCPU-minutes."]}}